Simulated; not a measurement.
{"formula": "Ba2AgSi3", "space_group": "Fddd", "property": "orbital make-up of the electronic states", "method": {"name": "r²SCAN, with Löwdin's projections of the states", "program": "our DFT code", "known_error": "In our tests on 61 crystals, our DFT code and VASP agreed within 0.05 eV on a centre and 1 point on a share nine times in ten, but another choice of orbitals often changes a share by 10 to 60% of itself, and typically moves a centre by 0.1 eV, or by 0.3 for an early metal's d and 0.7 for a metal's p."}, "notes": ["Our DFT code projects the states on free atoms' orbitals, made orthogonal by Löwdin's method, and our own script averages over energy, so counts and shares are approximate.", "A shell's centre is the mean energy of the middle 80% of its filled states, over all its element's atoms, and its marks are the means around their 10% and 90% points. Its count includes its share of the bonds, so a formally empty shell has one too.", "Energies are from the valence-band top, and states are counted down to −12 eV, or −17 for Ba 5p and Si 3p. A shell may have gaps between its marks, so its centre is a mean and needn't be a level. Weight in a distant band can pull a mark far out, and the centre too.", "The shares of the highest filled and the lowest empty state are means over any states that are degenerate with them. Those within 0.3 eV can differ, since a flatter band nearby can outweigh that state.", "The rest of the states lies in shells that aren't named, such as most elements' outer s, or in no orbital, as between the atoms. Most metals' empty p shells aren't projected on, so their neighbours' counts and shares take in part of that weight.", "The empty d shell of Ba is projected on for the shares, and not for the counts.", "The d shell of Ba is wide enough to take in part of the neighbours' states, so its weight in the filled states can be too high.", "These states are calculated without spin–orbit coupling, which would split Ba 5p.", "The remaining notes are on the crystal's structure and ground state.", "In an intermetallic compound, boride, carbide or silicide of a transition metal, the gap in r²SCAN can be too wide as well as too narrow."], "caution": "The crystal's structure or ground state is in some doubt; see the notes after the results.", "values": {"filled_shells": {"Ba 5p": {"electrons_per_atom": 6.0, "centre_eV": -13.63, "lower_mark_eV": -13.9, "upper_mark_eV": -12.9}, "Ag 4d": {"electrons_per_atom": 9.8, "centre_eV": -5.19, "lower_mark_eV": -5.8, "upper_mark_eV": -4.5}, "Si 3p": {"electrons_per_atom": 3.5, "centre_eV": -2.57, "lower_mark_eV": -7.1, "upper_mark_eV": -0.6}}, "shares_within_0.3_eV_of_the_valence_band_top_percent": {"Si 3p": 53, "Ba 5d": 38, "Ag 4d": 2, "the rest": 7}, "shares_within_0.3_eV_of_the_conduction_band_bottom_percent": {"Ba 5d": 55, "Si 3p": 31, "Ag 4d": 1, "the rest": 13}, "shares_of_the_highest_filled_state_percent": {"Si 3p": 51, "Ba 5d": 40, "Ag 4d": 2, "the rest": 6}, "shares_of_the_lowest_empty_state_percent": {"Si 3p": 46, "Ba 5d": 41, "the rest": 14}}, "structure": {"origin_choice": 2, "cell": {"a": 8.615, "b": 14.934, "c": 19.893}, "sites": [["Ba", "16g", 0.125, 0.125, 0.0006], ["Ba", "16g", 0.125, 0.125, 0.5004], ["Ag", "16f", 0.125, 0.292, 0.125], ["Si", "16f", 0.125, 0.4653, 0.125], ["Si", "32h", 0.114, 0.2953, 0.878]], "relaxed_in": "r²SCAN", "starting_structure": "a measured one from the Crystallography Open Database"}, "ground_state": {"method": "r²SCAN", "program": "our DFT code", "energy_above_hull_meV_per_atom": 0, "magnetic_order": "none"}, "notes_on_the_results": {"notes": ["The highest energy at which Ba 5p holds most of the states is −13.22 eV, and the next band begins 2.95 eV above that.", "The remaining notes are on the crystal's structure and ground state.", "Learned potentials relaxed some other structures of this formula and put them higher, and DFT didn't calculate them, so one may still be lower."]}, "run_times": {"this_property": ["Our DFT code, r²SCAN single point with density of states, 2 runs (24 atoms, 5×5×5 k-mesh, 8×8×8 k-mesh for the density of states): 60 to 73 s each on 16 vCPUs (AMD EPYC).", "Of these, the runs added for the analysis of the shells (methods run: r²SCAN) used 19 vCPU-minutes.", "Of these, the runs added for the analysis of the band edges (methods run: r²SCAN) used 16 vCPU-minutes.", "A calculation may also rest on runs that weren't added for it."]}}